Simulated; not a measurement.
{"formula": "ScHf3Co2", "space_group": "Pmc2_1", "property": "Bader charges", "method": {"name": "r²SCAN, with Bader's analysis of the density", "program": "our DFT code", "known_error": "In our tests on over 100 crystals, our DFT code's and VASP's mean charges of an element differed by 0.01 e in the median, and by about 0.3 e at most, in perchlorates, where our DFT code's match a calculation with all the electrons."}, "notes": ["Sites are numbered by element in the order of the structure's list, and are given only where an element's atoms differ by 0.05 e or more.", "A Bader charge is not an oxidation state: in a salt it's usually smaller, and in an alloy it also counts how the atoms share the space.", "Our own script averages the atoms' charges, and gives any maximum of the density on a bond between two like atoms of a non-metal or metalloid to those atoms.", "Electrons between the atoms, as in an electride, count as an atom's unless the density has a maximum there.", "The values leave out spin–orbit coupling.", "The remaining notes are on the crystal's structure and ground state.", "r²SCAN puts the magnetic metals Cr, Fe and Co too low in energy beside many of their compounds, so one that has been made can seem unstable, most of all where that element is among its competing phases."], "structure": {"cell": {"a": 4.41, "b": 7.738, "c": 6.324}, "sites": [["Sc", "2a", 0, 0.0778, 0], ["Hf", "2a", 0, 0.3318, 0.3708], ["Hf", "2b", 0.5, 0.1634, 0.6619], ["Hf", "2b", 0.5, 0.4246, 0.0291], ["Co", "2a", 0, 0.3387, 0.7692], ["Co", "2b", 0.5, 0.1712, 0.2669]], "relaxed_in": "r²SCAN", "starting_structure": "a calculated one from the Alexandria database"}, "values": {"mean_charges_e": {"Sc": 1.4, "Hf": 1.05, "Co": -2.28}, "charges_of_unlike_sites_e": {"Hf1": 1.03, "Hf2": 0.98, "Hf3": 1.14, "Co1": -2.24, "Co2": -2.31}, "mean_basin_volumes_Å3": {"Sc": 11.8, "Hf": 16.6, "Co": 23.1}}, "ground_state": {"method": "r²SCAN", "program": "our DFT code", "energy_above_hull_meV_per_atom": 65, "magnetic_order": "none"}, "run_times": {"this_property": ["Our DFT code, r²SCAN single point with Bader charges (12 atoms, 420 k-points): 64 s on 16 vCPUs (Intel Xeon)."]}}